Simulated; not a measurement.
{"material": "Rh3S4", "space_group": "C2/m (12)", "method": "Plane-wave PAW DFT in our DFT code, on a perfect, fully ordered crystal, which may really be disordered, or stable only at another pressure or temperature. The main method, r²SCAN, relaxed it at 0 K within its space group, and searched its primitive cell for a lower electronic or magnetic state. Its Fermi surface is in r²SCAN, PBEsol, LAK (the meta-GGA of Lebeda, Aschebrock and Kümmel), HSE06 and r²SCAN with spin–orbit coupling, all from that structure and any moments, with no further search. Spin–orbit coupling is left out unless it's named. The interpolated bands were cut into sheets at a row of energies, for a thermal mean at 295 K, and Chambers's formula was summed over the electrons' semiclassical orbits on them, without magnetic breakdown. Except in any section on phonons, the scattering isn't calculated. Every state is assumed to have either the same mean free path λ or the same relaxation time, whose size then cancels from the weak-field Hall coefficient.", "definitions": "The Hall tensor R is that of E = (R B) × J, and is negative for electrons. Its mean is a third of its trace. The Hall density is 1/|eR|, from that mean, and counts the carriers only for a single round pocket. ρλ is the resistivity times an equal path, and its mean is that of the mean conductivity. The Hall mobility is the size of the mean R over the mean resistivity, so in an anisotropic metal it mixes directions. It's left out where the anisotropy is extreme, or puts it above the mobility for every choice of axes. The ballistic conductance is per area of the named plane. x lies along a, y in the plane of a and b, and z at right angles to both.", "tests": "Our tests, as shares of a Hall tensor's largest component (or of 0.5e-10 m³/C, if that is more), for assumed scattering: in the main method, finer meshes and sheets moved about 4,000 metals' tensors at 0 K by a median 0.3%, about one in 100 by over 10%, and the worst by 56%. Our own sum over the triangles stands in for the orbits where the usual sheets failed, where ρλ differs over tenfold between directions, or where the tensors at 0 and 295 K lie very far apart. In PBEsol, VASP with BoltzTraP2 repeated 131 cells of up to 8 atoms within a median 2.5% for equal paths and 5% for equal times, though a tenth were over about 20% off, and the worst 73%. The finer settings moved the mean transverse magnetoresistance at 100 T nm by a median 0.3% of itself and up to 20%, where it's over 0.001%. HSE06's k-mesh is twice as coarse as the others', and neither it nor the phonons' meshes were tested.", "lab_check": "Our Hall coefficients missed their lab check, which was fixed beforehand for equal paths. In 15 nonmagnetic compounds at room temperature, two of them silicides and none an aluminide, the main method's differed from the measured ones by a median 59%, with one sign wrong, and 5 of 14 elements' signs were wrong too. For equal times the compounds' differed by 57%, with no sign wrong. With the phonons' own scattering they differed by 39%, with no sign wrong, in the 14 that gave a value. Most of the measurements are of films or were read off figures, and three doubtful ones were left out. Other studies of three of our worst misses, which we looked for only afterwards, differ from those used by up to tenfold and lie nearer to ours, so these figures may overstate our errors up to twofold.", "doubts": ["Some of these results are doubtful; see the notes after them."], "with_the_phonons'_scattering": "Its phonons weren't calculated, so its stability is unchecked too.", "Hall_coefficient_at_295_K_for_assumed_scattering_1e-10_m3_C": {"r²SCAN": {"equal_mean_free_paths": {"xx": 19.1, "xz": 2.23, "yy": 17.6, "zx": -0.18, "zz": -1.33, "mean": 11.8}, "equal_relaxation_times": {"xx": 6.74, "xz": 7.22, "yy": 8.91, "zx": 4.85, "zz": -20.9, "mean": -1.74}}, "PBEsol": {"equal_mean_free_paths": {"xx": 18.4, "xz": 0.876, "yy": 17.9, "zx": -0.667, "zz": 2.2, "mean": 12.8}, "equal_relaxation_times": {"xx": 6.57, "xz": 5.43, "yy": 8.47, "zx": 3.81, "zz": -16.6, "mean": -0.516}}, "LAK": {"equal_mean_free_paths": {"xx": 18.9, "xz": 3.49, "yy": 17.3, "zx": 0.174, "zz": -5.98, "mean": 10.1}, "equal_relaxation_times": {"xx": 7.47, "xz": 8.97, "yy": 9.56, "zx": 5.58, "zz": -26.7, "mean": -3.23}}, "HSE06": {"equal_mean_free_paths": {"xx": 13.7, "xz": 9.49, "yy": 14.8, "zx": 4.37, "zz": -19.4, "mean": 3.03}, "equal_relaxation_times": {"xx": 7.81, "xz": 13.8, "yy": 12.5, "zx": 4.27, "zz": -43.4, "mean": -7.72}}, "r²SCAN with spin–orbit coupling": {"equal_mean_free_paths": {"xx": 18.5, "xz": 2.58, "yy": 17.5, "zx": 0.215, "zz": -2.16, "mean": 11.3}, "equal_relaxation_times": {"xx": 6.98, "xz": 7.9, "yy": 9.21, "zx": 5.8, "zz": -20.7, "mean": -1.5}}}, "its_mean_for_equal_paths": {"sign": "All 5 methods with a value have it positive, though they share that assumption.", "range_across_methods_1e-10_m3_C": 9.77, "as_percent_of_their_mean_size": 100.0, "equal_times_give_the_opposite_sign_in": ["r²SCAN", "PBEsol", "LAK", "HSE06", "r²SCAN with spin–orbit coupling"]}, "by_band_in_r²SCAN_for_equal_paths": {"about": "The bands near the Fermi level, upwards in energy, but for those with next to no part. Two that a screw axis sticks together on a face of the zone count as one.", "bands": [{"percent_of_the_conductivity": 8.2, "part_of_the_mean_Hall_coefficient_1e-10_m3_C": 6.44}, {"percent_of_the_conductivity": 91.8, "part_of_the_mean_Hall_coefficient_1e-10_m3_C": 5.37}]}, "magnetoresistance": {"about": "The rise of the resistivity in a field, in % and to no finer than 0.001, for equal paths. It depends only on the field times the path. A mean is over fields and currents along x, y and z. These values have no lab check.", "transverse_mean": {"r²SCAN": {"100 T nm": 0.86, "1000 T nm": 29.0}, "PBEsol": {"100 T nm": 0.92, "1000 T nm": 31.0}, "LAK": {"100 T nm": 0.8, "1000 T nm": 28.0}, "HSE06": {"100 T nm": 0.53, "1000 T nm": 23.0}, "r²SCAN with spin–orbit coupling": {"100 T nm": 0.82, "1000 T nm": 29.0}}, "longitudinal_mean": {"r²SCAN": {"100 T nm": 0.47, "1000 T nm": 20.0}, "PBEsol": {"100 T nm": 0.51, "1000 T nm": 21.0}, "LAK": {"100 T nm": 0.44, "1000 T nm": 19.0}, "HSE06": {"100 T nm": 0.33, "1000 T nm": 16.0}, "r²SCAN with spin–orbit coupling": {"100 T nm": 0.46, "1000 T nm": 20.0}}, "in_r²SCAN_at_100_T_nm": {"field along x": {"current along x": 0.53, "current along y": 1.0, "current along z": 0.64}, "field along y": {"current along x": 0.97, "current along y": 0.58, "current along z": 0.62}, "field along z": {"current along x": 0.75, "current along y": 1.1, "current along z": 0.3}}}, "Fermi_surface": {"r²SCAN": {"rho_lambda_1e-16_ohm_m2": {"xx": 65.6, "xz": 7.57, "yy": 89.4, "zx": 7.57, "zz": 52.1, "mean": 64.9}, "mean_speed_1e5_m_s": 2.65, "ballistic_conductance_1e15_S_m2": {"(001)": 0.137, "(100)": 0.113, "(010)": 0.0908, "(110)": 0.105, "(101)": 0.12, "(011)": 0.131, "(111)": 0.119}}, "PBEsol": {"rho_lambda_1e-16_ohm_m2": {"xx": 59.3, "xz": 5.35, "yy": 81.0, "zx": 5.35, "zz": 52.3, "mean": 61.6}, "mean_speed_1e5_m_s": 2.5, "ballistic_conductance_1e15_S_m2": {"(001)": 0.14, "(100)": 0.123, "(010)": 0.0997, "(110)": 0.115, "(101)": 0.124, "(011)": 0.133, "(111)": 0.123}}, "LAK": {"rho_lambda_1e-16_ohm_m2": {"xx": 71.4, "xz": 9.62, "yy": 96.1, "zx": 9.62, "zz": 51.8, "mean": 67.3}, "mean_speed_1e5_m_s": 2.64, "ballistic_conductance_1e15_S_m2": {"(001)": 0.135, "(100)": 0.106, "(010)": 0.0842, "(110)": 0.0988, "(101)": 0.117, "(011)": 0.129, "(111)": 0.116}}, "HSE06": {"rho_lambda_1e-16_ohm_m2": {"xx": 87.3, "xz": 17.5, "yy": 114.0, "zx": 17.5, "zz": 57.8, "mean": 76.2}, "mean_speed_1e5_m_s": 3.54, "ballistic_conductance_1e15_S_m2": {"(001)": 0.122, "(100)": 0.0877, "(010)": 0.0695, "(110)": 0.083, "(101)": 0.102, "(011)": 0.117, "(111)": 0.102}}, "r²SCAN with spin–orbit coupling": {"rho_lambda_1e-16_ohm_m2": {"xx": 66.9, "xz": 7.8, "yy": 91.5, "zx": 7.8, "zz": 52.0, "mean": 65.6}, "mean_speed_1e5_m_s": 2.62, "ballistic_conductance_1e15_S_m2": {"(001)": 0.137, "(100)": 0.111, "(010)": 0.0891, "(110)": 0.104, "(101)": 0.119, "(011)": 0.13, "(111)": 0.118}}}, "at_0_K": {"Hall_coefficient_1e-10_m3_C": {"r²SCAN": {"equal_mean_free_paths": {"xx": 20.7, "xz": 2.63, "yy": 21.6, "zx": 0.789, "zz": 4.03, "mean": 15.4}, "equal_relaxation_times": {"xx": 4.16, "xz": 7.25, "yy": 8.46, "zx": 4.9, "zz": -21.5, "mean": -2.96}}, "PBEsol": {"equal_mean_free_paths": {"xx": 20.7, "xz": 1.08, "yy": 22.0, "zx": -0.036, "zz": 8.66, "mean": 17.1}, "equal_relaxation_times": {"xx": 4.14, "xz": 4.95, "yy": 8.0, "zx": 3.42, "zz": -16.0, "mean": -1.3}}, "LAK": {"equal_mean_free_paths": {"xx": 20.3, "xz": 4.21, "yy": 21.1, "zx": 1.66, "zz": -0.902, "mean": 13.5}, "equal_relaxation_times": {"xx": 4.65, "xz": 9.28, "yy": 8.95, "zx": 5.91, "zz": -28.3, "mean": -4.88}}, "HSE06": {"equal_mean_free_paths": {"xx": 13.9, "xz": 10.7, "yy": 14.7, "zx": 6.04, "zz": -20.0, "mean": 2.84}, "equal_relaxation_times": {"xx": 7.44, "xz": 14.3, "yy": 12.2, "zx": 4.66, "zz": -44.9, "mean": -8.41}}, "r²SCAN with spin–orbit coupling": {"equal_mean_free_paths": {"xx": 20.3, "xz": 3.04, "yy": 21.5, "zx": 1.23, "zz": 3.16, "mean": 15.0}, "equal_relaxation_times": {"xx": 4.23, "xz": 8.08, "yy": 8.68, "zx": 6.06, "zz": -21.4, "mean": -2.84}}}, "largest_change_of_a_component_with_finer_meshes_and_sheets_in_r²SCAN": {"equal_mean_free_paths": {"1e-10_m3_C": 0.027, "percent_of_the_largest_component": 0.1}, "equal_relaxation_times": {"1e-10_m3_C": 0.048, "percent_of_the_largest_component": 0.2}}}, "copper_calculated_likewise": {"Hall_coefficient_at_295_K_1e-10_m3_C": {"with_the_phonons'_scattering": {"r²SCAN": -0.399, "PBEsol": -0.389, "RPBE": -0.477}, "equal_mean_free_paths": {"r²SCAN": -0.357, "PBEsol": -0.358, "LAK": -0.35, "HSE06": -0.375}, "equal_relaxation_times": {"r²SCAN": -0.452, "PBEsol": -0.453, "LAK": -0.444, "HSE06": -0.472}}, "transverse_magnetoresistance_at_100_T_nm_percent": {"r²SCAN": 0.027, "PBEsol": 0.027, "LAK": 0.027, "HSE06": 0.028}}, "structure_in_r²SCAN": {"conventional_cell": {"lengths_A": [10.4198, 10.8114, 6.2646], "angles_deg": [90.0, 107.91, 90.0]}, "primitive_vectors_A": [[5.2099, -5.4057, 0.0], [5.2099, 5.4057, 0.0], [-1.926, 0.0, 5.9612]], "fractional_sites": [["Rh", 0.0, 0.0, 0.0], ["Rh", 0.8396, 0.1604, 0.5], ["Rh", 0.1604, 0.8396, 0.5], ["Rh", 0.3503, 0.3503, 0.5535], ["Rh", 0.6497, 0.6497, 0.4465], ["Rh", 0.7833, 0.491, 0.0497], ["Rh", 0.509, 0.2167, 0.9503], ["Rh", 0.2167, 0.509, 0.9503], ["Rh", 0.491, 0.7833, 0.0497], ["S", 0.1181, 0.1181, 0.389], ["S", 0.8819, 0.8819, 0.611], ["S", 0.4158, 0.4158, 0.2269], ["S", 0.5842, 0.5842, 0.7731], ["S", 0.9678, 0.2843, 0.8862], ["S", 0.7157, 0.0322, 0.1138], ["S", 0.0322, 0.7157, 0.1138], ["S", 0.2843, 0.9678, 0.8862], ["S", 0.859, 0.4405, 0.3998], ["S", 0.5595, 0.141, 0.6002], ["S", 0.141, 0.5595, 0.6002], ["S", 0.4405, 0.859, 0.3998]]}, "notes_on_the_results": {"doubts": ["The mean Hall coefficient's sign depends on the scattering: r²SCAN's for equal paths is the opposite of that for equal times, and so may be wrong."]}, "run_times": ["r²SCAN relaxation of the crystal, with a search for lower electronic states, in our DFT code (21 atoms): 389 s on 32 vCPUs (AMD EPYC).", "r²SCAN Fermi sheets at 295 K, with their orbits in a magnetic field, in our DFT code (21 atoms): 306 s on 16 vCPUs (Intel Xeon).", "r²SCAN Fermi sheets at 0 K, with their orbits in a magnetic field, in our DFT code, 2 runs (21 atoms): 77 to 131 s each on 16 vCPUs (AMD EPYC, Intel Xeon).", "PBEsol Fermi sheets at 295 K, with their orbits in a magnetic field, in our DFT code (21 atoms): 360 s on 16 vCPUs (Intel Xeon).", "PBEsol Fermi sheets at 0 K, with their orbits in a magnetic field, in our DFT code (21 atoms): 78 s on 16 vCPUs (Intel Xeon).", "LAK Fermi sheets at 295 K, with their orbits in a magnetic field, in our DFT code (21 atoms): 344 s on 16 vCPUs (Intel Xeon).", "LAK Fermi sheets at 0 K, with their orbits in a magnetic field, in our DFT code (21 atoms): 115 s on 16 vCPUs (Intel Xeon).", "HSE06 Fermi sheets at 295 K, with their orbits in a magnetic field, in our DFT code (21 atoms): 394 s on 16 vCPUs (AMD EPYC).", "HSE06 Fermi sheets at 0 K, with their orbits in a magnetic field, in our DFT code (21 atoms): 413 s on 16 vCPUs (Intel Xeon).", "r²SCAN with spin–orbit coupling Fermi sheets at 295 K, with their orbits in a magnetic field, in our DFT code (21 atoms): 750 s on 16 vCPUs (Intel Xeon).", "r²SCAN with spin–orbit coupling Fermi sheets at 0 K, with their orbits in a magnetic field, in our DFT code (21 atoms): 446 s on 16 vCPUs (AMD EPYC 9755)."]}